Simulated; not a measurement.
{"series": "the Si 2p line of Si that is bonded to four O at an interface, from that of the 4H-SiC there, by the stack", "what_changes": "the stack, and the atom's own place and strain", "about": "These values are gathered from the members' own records, and the series may have further members that aren't given here. A pair of members is compared in the methods that have both. The methods disagree on it if two put it in opposite orders, each by more than any stated margin, and it's otherwise too close to tell if one is within that margin. Signs are counted likewise. A percentage is null where the mean size is within the margin. Agreement between methods doesn't show that they're right.", "quantities": [{"quantity": "its shift, in eV", "methods_and_checks": ["XPS binding energies by ΔSCF in VASP 6.6.1, with plane waves to 420 eV and PAW potentials, in the screened hybrid HSE06, the meta-GGA r²SCAN and the GGA PBEsol, each self-consistent. A binding energy is the total energy with one core electron taken from one atom, less the ground state's, with the atoms held. The valence electrons relax about the hole. The hole is spherical and has no spin, and the other core electrons are frozen, so there are no multiplets, spin–orbit splittings, satellites or widths. The structures were relaxed beforehand in our DFT code's HSE06. The runs have the one k-point (¼, ¼, ¼). The electron leaves the cell, and the hole's periodic images are removed by this study's own solution of Komsa and Pasquarello's model, with the layers' calculated optical permittivities. That leaves a lone hole at its nearest interface, with the thick layer on each side going on for ever, and with any layer of under 8.5 Å between them as it is. No layer has free carriers. Each binding energy is calculated as a difference from the same line in a gas, and put on an absolute scale by the measured Si 2p at 107.3 eV in SiH₄ (as given in Ozaki, arXiv:1607.05544, 2016). A shift uses no measured value. The valence edge of 4H-SiC is its bulk's, at the layer's middle in the clean stack, in each functional's own bands, and a crystal's includes spin–orbit coupling. Its distance from this cell's last filled level is our DFT code's, with r²SCAN's for PBEsol. A measurement from the Fermi level is higher by that level's height over the edge. Against measurements, this study's HSE06 values (r²SCAN's at metals) were off on average by 0.32 eV (28.4%) in 55 shifts of atoms at interfaces or defects (with the right sign in 50 of the 51 of 0.3 eV or more), 0.33 eV (12.1%) in 16 shifts between layers (with the right sign in 16 of the 16 of 0.3 eV or more) and 0.42 eV (42% of a typical shift of 1 eV) in 38 lines counted from another element's or from a metal's Fermi level. Our marks are 25% with nine right signs in ten for each of the first two groups, and 0.5 eV for the third. By those, the first misses. Without GeO₂'s values, whose miss led us to change Ge's PAW file, the first group was 0.29 eV (26.6%) off, and the first misses. 49 more measured values have no calculated one. A measured peak's assignment to a bonding is itself often inferred, and some were measured on another shell, as Ga's and Ge's 3d. Of the shifts in the first two groups, Si's 36 were 0.20 eV (10.8%) off. As a test of the frozen core, HSE06's shifts between gas molecules were set against all-electron ΔSCF in PySCF: Si 2p was, on average over 5 shifts, 0.26 eV (12%) too large. Each value is one atom's, in one small model, and atoms of one bonding differ by a few tenths of an eV in a glass. The core is frozen but for the hole."], "members": [{"member": "Si188 in a stack of nitrided SiO₂ on 4H-SiC(11-20), 2.0 Å into the amorphous SiO₂ from interface 1", "HSE06": 2.23, "r²SCAN": 2.3, "PBEsol": 2.07}, {"member": "Si189 in a stack of SiO₂ on 4H-SiC(11-20), 1.7 Å into the amorphous SiO₂ from interface 1", "HSE06": 2.01, "r²SCAN": 2.08, "PBEsol": 1.9}, {"member": "Si191 in a stack of nitrided SiO₂ on 4H-SiC(11-20), 1.6 Å into the amorphous SiO₂ from interface 2", "HSE06": 2.72, "r²SCAN": 2.78, "PBEsol": 2.53}, {"member": "Si196 in a stack of nitrided SiO₂ on the polar faces of 4H-SiC, 1.7 Å into the amorphous SiO₂ from interface 2", "HSE06": 2.47, "r²SCAN": 2.51, "PBEsol": 2.31}, {"member": "Si208 in a stack of SiO₂ on the polar faces of 4H-SiC (model 4), 1.8 Å into the amorphous SiO₂ from interface 1", "HSE06": 2.41, "r²SCAN": 2.47, "PBEsol": 2.25}, {"member": "Si214 in a stack of SiO₂ on the polar faces of 4H-SiC, 1.5 Å into the amorphous SiO₂ from interface 2", "HSE06": 2.26, "r²SCAN": 2.31, "PBEsol": 2.14}], "agreement": {"margin": 0.1, "all methods": {"on_each_member's_sign": {"agree": 6, "disagree": 0}, "on_each_pair's_order": {"agree": 13, "disagree": 0, "too_close_to_tell": 2}}, "r²SCAN against HSE06": {"on_each_member's_sign": {"agree": 6, "disagree": 0}, "on_each_pair's_order": {"agree": 13, "disagree": 0, "too_close_to_tell": 2}, "mean_difference": 0.0583, "mean_absolute_difference_as_percent_of_the_mean_size": 2.5, "mean_absolute_difference_in_changes_between_members_as_percent_of_their_mean_size": 4.8}, "PBEsol against HSE06": {"on_each_member's_sign": {"agree": 6, "disagree": 0}, "on_each_pair's_order": {"agree": 13, "disagree": 0, "too_close_to_tell": 2}, "mean_difference": -0.15, "mean_absolute_difference_as_percent_of_the_mean_size": 6.4, "mean_absolute_difference_in_changes_between_members_as_percent_of_their_mean_size": 11.8}}}]}